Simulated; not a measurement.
{"formula": "Ba2ZnO3", "space_group": "C2/c", "property": "refractive index and optical absorption", "method": {"name": "r²SCAN by independent particles, moved to HSE06's gap, without excitons, local fields, phonons or spin–orbit coupling", "program": "dft", "known_error": "In our tests on 54 crystals with direct gaps over 1.2 eV, it missed the refractive index measured below the gap by 3% on average, while Abbe numbers were about a quarter too high, and absorption near the edge was often only half the measured."}, "notes": ["The remaining notes are on the crystal's structure and ground state.", "The gap in r²SCAN is typically 20 to 30% too narrow, by our tests."], "structure": {"cell": {"a": 5.85, "b": 11.374, "c": 12.583, "beta": 93.3}, "sites": [["Ba", "8f", 0.2336, 0.2051, 0.3474], ["Ba", "8f", 0.2409, 0.1037, 0.925], ["Zn", "8f", 0.2294, 0.4983, 0.8362], ["O", "4e", 0, 0.0031, 0.25], ["O", "4e", 0, 0.4063, 0.25], ["O", "8f", 0.1817, 0.3297, 0.8669], ["O", "8f", 0.2271, 0.0985, 0.5352]], "relaxed_in": "r²SCAN", "starting_structure": "a measured one from the Crystallography Open Database"}, "values": {"refractive_index_at_long_wavelengths": 1.95, "electronic_permittivity": 3.79, "refractive_index_at_589_nm": 1.99, "refractive_index_at_589_nm_by_polarisation": {"along a": 1.96, "along c": 1.99, "along b": 2.01}, "birefringence_at_long_wavelengths": 0.042, "birefringence_at_589_nm": 0.046, "abbe_number": 32, "onset_of_direct_absorption_at_1_per_μm_eV": 4.52, "onset_above_band_gap_eV": 0.11, "onset_of_direct_absorption_at_10_per_μm_eV": 5.25, "direct_absorption_at_589_nm_per_μm": 0, "efficiency_of_an_ideal_solar_cell_0.5_μm_thick_by_direct_absorption_percent": 0.0}, "ground_state": {"method": "r²SCAN", "program": "dft", "energy_above_hull_meV_per_atom": 0, "magnetic_order": "none"}, "notes_on_the_results": {"notes": ["Every transition is moved up by 0.97 eV, which makes the least direct gap 4.43 eV, as in HSE06. That is also its band gap, to within 0.02 eV.", "The transition across r²SCAN's least direct gap, at Γ, is allowed: its Kane energy 2|p|²/m is 1.3 eV, as a mean over polarisations. Another strong transition lies only 0.10 eV higher, and isn't counted.", "Some polarisation reaches 1 per μm at 4.44 eV, and at 4.81 eV all of them do, a spread of 0.37 eV.", "Up to 11 eV, the mean ε₂, smoothed, has a peak of 4.8 at 8.4 eV.", "The onsets share the error of HSE06's gap. In our tests on crystals other than halides to which it gave 4 to 6 eV, HSE06 missed 14 measured band gaps by 0.4 eV on average, nearly always too narrow, and 28 edges of absorption by as much, either way."]}, "run_times": {"this_property": ["HSE06 single point with band energies (24 atoms, 20 k-points, bands at 1 k-point): 92 s on 16 vCPUs (AMD EPYC).", "r²SCAN single point with independent-particle optics (24 atoms, 48 k-points, 124 empty bands): 11 min on 16 vCPUs (Intel Xeon).", "r²SCAN single point with independent-particle optics (24 atoms, 48 k-points, 1 k-point for the optics, 81 empty bands): 4 s on one H100 GPU.", "Together these used 3.2 vCPU-hours and 4 s of an H100."]}}